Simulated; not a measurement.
{"formula": "MnS6Br2", "space_group": "C2/m", "property": "effective masses", "method": {"name": "r²SCAN+rVV10 without spin–orbit coupling or phonons, as the bare bands' conductivity masses, averaged over each edge's carriers at 300 K", "program": "The DFT code and BoltzTraP2 26.3.1", "known_error": "We have no test on magnets or on bands as narrow as its holes', whose masses depend strongly on the functional, and whose real carriers often hop as small polarons."}, "notes": ["A carrier's mass is the harmonic mean over directions.", "The distance to the next band is the least at one k-point, among the states within 0.1 eV of the edge.", "The moments are held in their order, which a real crystal may have lost at 300 K. Another order, even of nearly the same energy, can halve or double a heavy mass.", "The remaining notes are on the crystal's structure and ground state.", "Without a U, the gap in r²SCAN+rVV10 of a compound with moments on an open d shell can be several times too narrow.", "r²SCAN+rVV10 can choose the wrong magnetic order, or give one to a crystal that really has none."], "values": {"electron_mass_mₑ": 0.81, "electron_masses_by_direction_mₑ": {"along b": 0.52, "at 5° from [10−1]": 0.6, "at 29° from the normal to the ab plane": 7.9}, "electron_mass_within_layers_mₑ": 1.1, "electron_density_of_states_mass_mₑ": 1.2, "effective_density_of_conduction_states_at_300_K_per_cm3": 3.4e+19, "distance_to_the_next_conduction_band_of_its_spin_eV": 0.15, "hole_mass_mₑ": 3.6, "hole_masses_by_direction_mₑ": {"normal to the ab plane": 2.0, "along b": 4.8, "along a": 8.2}, "hole_mass_within_layers_mₑ": 3.2, "hole_density_of_states_mass_mₑ": 4.5, "effective_density_of_valence_states_at_300_K_per_cm3": 2.4e+20, "distance_to_the_next_valence_band_of_its_spin_eV": 0.0}, "structure": {"cell": {"a": 8.624, "b": 12.737, "c": 3.919, "beta": 93.05}, "sites": [["Mn", "2a", 0, 0, 0], ["S", "4i", 0.2981, 0, 0.133], ["S", "8j", 0.1121, 0.3692, 0.1071], ["Br", "4h", 0, 0.1413, 0.5]], "relaxed_in": "r²SCAN+rVV10", "starting_structure": "a calculated one from the Alexandria database"}, "ground_state": {"method": "r²SCAN+rVV10", "program": "dft", "energy_above_hull_meV_per_atom": 46, "magnetic_order": "antiferromagnetic"}, "notes_on_the_results": {"notes": ["The magnetic cell is twice as large as the crystal's primitive cell. That folds the bands, so the next band can be the same one, brought from another wavevector."]}, "run_times": {"this_property": ["r²SCAN+rVV10 single point with band energies, 6 runs (18 atoms, 100 k-points, spin-polarised): from 20 s (bands at 44 k-points) to 1.8 min (bands at 320 k-points) on 16 vCPUs (Intel Xeon), summing to 5.5 min.", "BoltzTraP2, band interpolation and Boltzmann transport (18 atoms, 14 bands, 584 irreducible k-points): 20 s on 4 vCPUs (Intel Xeon).", "Together these used 90 vCPU-minutes."]}}